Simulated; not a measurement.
{"formula": "CaPdPt2O6", "space_group": "Cmmm", "property": "large polarons", "method": {"name": "r²SCAN, by Fröhlich's model and Feynman's solution of it, from the band masses, the Born charges and the vibrations at Γ", "program": "dft", "known_error": "In our tests on six simple semiconductors and halides, the electrons' coupling lay within 20% of the value that follows from measurements in five (listed by Devreese, arXiv:cond-mat/0004497) and was half of it in CuCl (whose measured phonon we took from memory), and holes, edges of d or f bands and compounds of Pb, Bi or Po weren't tested."}, "notes": ["Spin–orbit coupling is left out. Where an edge is made of the levels of Pt, other than s levels, it can change that carrier's mass severalfold, and the other values change with the mass.", "Masses are in electron masses, at the polar phonons' energy from each band edge, and α is the Fröhlich coupling. The model leaves out short-range forces, which can trap a carrier whatever its α.", "Here k is in the reciprocal vectors of the cell that is given."], "caution": "Some of these results are doubtful; see the notes after them.", "structure": {"cell": {"a": 7.23, "b": 10.198, "c": 3.206}, "sites": [["Ca", "2a", 0, 0, 0], ["Pd", "2b", 0.5, 0, 0], ["Pt", "4f", 0.25, 0.25, 0.5], ["O", "4j", 0, 0.1631, 0.5], ["O", "8p", 0.2064, 0.3695, 0]], "relaxed_in": "r²SCAN", "starting_structure": "a guess, made by putting other elements into another crystal's structure, and relaxing or resizing it with learned potentials"}, "values": {"electron_frohlich_coupling": 1.13, "electron_polaron_binding_meV": 50, "electron_polaron_mass_m_e": 3.2, "hole_frohlich_coupling": 1.1, "hole_polaron_binding_meV": 48, "hole_polaron_mass_m_e": 2.3, "mean_longitudinal_polar_phonon_meV": 44}, "ground_state": {"method": "r²SCAN", "program": "dft", "energy_above_hull_meV_per_atom": 0, "magnetic_order": "none"}, "notes_on_the_results": {"notes": ["ε∞ is 8.98 and ε₀ is 12.9, and 1/ε∞ − 1/ε₀, as a mean over directions, is 0.0338. The longitudinal polar modes that screen most lie between 20 and 84 meV. One mean stands for them only roughly.", "Electrons, at the zone-boundary point k = (0, 1, 0.5): the conductivity mass is 2.5, and α uses ⟨√m⟩² = 3.3. Summed over the polar modes, α is 1.13, and with a mean phonon of 44 meV the length √(ħ/2mω) is 5.1 Å. The polaron is bound by 50.0 meV, and its mass is 3.2. With the band's anisotropy, the coupling adds to the polaron's mass, to first order, as α = 1.25 would in a round band. By direction and band, the masses run from about 1.9 to 7.0 or more, so one mass stands for them only roughly. So heavy a carrier, with so short a length, may really be a small polaron, which this model doesn't describe.", "Holes, at the zone-boundary point k = (0, 1, 0.5): the conductivity mass is 1.7, and α uses ⟨√m⟩² = 3.1. Summed over the polar modes, α is 1.10, and with a mean phonon of 43 meV the length √(ħ/2mω) is 5.4 Å. That is only a few atomic spacings, so the model's values are rough. The polaron is bound by 48.3 meV, and its mass is 2.3. With the band's anisotropy, the coupling adds to the polaron's mass, to first order, as α = 1.81 would in a round band. By direction and band, the masses run from about 0.62 to 18 or more, so one mass stands for them only roughly.", "Each band within 0.12 eV of an edge is calculated out to 0.4 Å⁻¹ from it, and interpolated smoothly between the calculated directions. The conductivity mass is from the carriers' mean squared speed in those bands, by Boltzmann's weights. Their kT is set to two fifths of the phonons' energy, so that a parabolic band's current would be carried at that energy.", "For the coupling and the range of masses, a band is taken as a parabola in each direction, which understates α and the polaron's mass where it flattens further out. Where it doesn't reach the phonons' energy, the parabola is fitted where it comes nearest to that, and is rough. In the coupling, a split-off band counts by its Boltzmann factor at 300 K, or is left out if it's over 0.04 eV away and flat in some direction. A polaron's mass is the conductivity mass times the factor that Feynman's whole solution gives for the ellipsoid that best fits its band.", "With so narrow a calculated gap, ε∞ and a light band's mass can be far off, and the polarons' values with them.", "The remaining notes are on the crystal's structure and ground state.", "In our tests on compounds of Rh, Ir, Pd, Pt or Au with oxygen or a halogen, so narrow a gap in r²SCAN was typically 45 to 65% narrower than HSE06's, which may itself be too wide."]}, "run_times": {"this_property": ["r²SCAN DFPT Γ-point phonons, permittivity and Born charges with their ground state (10 atoms, 300 k-points, further k-points of its own for the field's response): 72 s on 16 vCPUs (AMD EPYC).", "r²SCAN single point with band energies, 4 runs (10 atoms, 180 k-points): from 7 s (bands at 4 k-points) to 14 s (bands at 56 k-points) on 4 vCPUs (AMD EPYC), summing to 36 s.", "r²SCAN single point with band energies, 4 runs (10 atoms, 180 k-points): from 7 s (bands at 10 k-points) to 24 s (bands at 169 k-points) on 4 vCPUs (Intel Xeon), summing to 53 s.", "Together these used 25 vCPU-minutes."]}}